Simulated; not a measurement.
{"formula": "Sc3CoSi3", "space_group": "C2/m", "property": "orbital make-up of the electronic states", "method": {"name": "r²SCAN, with Löwdin's projections of the states", "program": "our DFT code", "known_error": "In our tests on 61 crystals, our DFT code and VASP agreed within 0.05 eV on a centre and 1 point on a share nine times in ten, but another choice of orbitals often changes a share by 10 to 60% of itself, and typically moves a centre by 0.1 eV, or by 0.3 for an early metal's d and 0.7 for a metal's p."}, "notes": ["Our DFT code projects the states on free atoms' orbitals, made orthogonal by Löwdin's method, and our own script averages over energy, so counts and shares are approximate.", "A shell's centre is the mean energy of the middle 80% of its filled states, over all its element's atoms, and its marks are the means around their 10% and 90% points. Its count includes its share of the bonds, so a formally empty shell has one too.", "Energies are from the Fermi level, and states are counted down to −12 eV, or −17 for Sc 3d and Si 3p. A shell may have gaps between its marks, so its centre is a mean and needn't be a level. Weight in a distant band can pull a mark far out, and the centre too.", "Densities of states are of both spins, and are converged to about 5%, except beside narrow peaks and in dips. Those at the Fermi level are averaged over about 0.1 eV, so beside a steep edge they take in its tail.", "The rest of the states lies in shells that aren't named, such as most elements' outer s, or in no orbital, as between the atoms. Most metals' empty p shells aren't projected on, so their neighbours' counts and shares take in part of that weight.", "The d shell of Sc is wide enough to take in part of the neighbours' states, so its weight in the filled states and at the Fermi level can be too high.", "The remaining notes are on the crystal's structure and ground state.", "r²SCAN can give a metal moments that are too large, or that the real one lacks, and can choose the wrong order."], "caution": "The crystal's structure or ground state is in some doubt; see the notes after the results.", "values": {"filled_shells": {"Sc 3d": {"electrons_per_atom": 1.9, "centre_eV": -1.9, "lower_mark_eV": -6.0, "upper_mark_eV": -0.3}, "Co 3d": {"electrons_per_atom": 8.0, "centre_eV": -2.0, "lower_mark_eV": -3.7, "upper_mark_eV": -0.7}, "Si 3p": {"electrons_per_atom": 3.2, "centre_eV": -3.16, "lower_mark_eV": -6.3, "upper_mark_eV": -1.2}}, "states_at_the_fermi_level_per_eV_per_atom": 0.44, "mean_states_per_eV_per_atom_in_ranges_from_the_fermi_level": {"−1.5 to 0 eV": 0.7, "−0.3 to 0 eV": 0.58, "0 to 0.3 eV": 0.4, "0 to 1.5 eV": 0.53}, "shares_at_the_fermi_level_percent": {"Sc 3d": 57, "Co 3d": 18, "Si 3p": 17, "the rest": 8}, "states_at_the_fermi_level_per_eV_per_atom_of_its_element": {"Sc 3d": 0.59, "Co 3d": 0.57, "Si 3p": 0.17}}, "structure": {"cell": {"a": 9.833, "b": 3.969, "c": 12.745, "beta": 110.63}, "sites": [["Sc", "4i", 0.025, 0, 0.3799], ["Sc", "4i", 0.0991, 0, 0.9194], ["Sc", "4i", 0.2443, 0, 0.2271], ["Co", "4i", 0.2535, 0, 0.5862], ["Si", "4i", 0.3644, 0, 0.4541], ["Si", "4i", 0.3812, 0, 0.9241], ["Si", "4i", 0.4533, 0, 0.7592]], "relaxed_in": "r²SCAN", "starting_structure": "a calculated one from the Open Quantum Materials Database"}, "ground_state": {"method": "r²SCAN", "program": "our DFT code", "energy_above_hull_meV_per_atom": 0, "magnetic_order": "antiferromagnetic", "kind_of_order_is_decided_in_this_method": false}, "notes_on_the_results": {"notes": ["Within 1.5 eV of the Fermi level the density of states, per eV and atom and averaged over about 0.1 eV, is highest (0.98) at −1.30 eV. Within 1.5 eV of the Fermi level it is lowest (0.38) at +0.15 eV.", "The remaining notes are on the crystal's structure and ground state.", "Learned potentials relaxed some other structures of this formula and put them higher, and DFT didn't calculate them, so one may still be lower.", "The magnetic order is undecided, since the lowest states are too close to rank with confidence."]}, "run_times": {"this_property": ["Our DFT code, r²SCAN single point with density of states (28 atoms, 300 k-points, 972-point k-mesh for the density of states, spin-polarised): 5.4 min on 16 vCPUs (AMD EPYC)."]}}